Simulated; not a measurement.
{"property": "adsorption energy", "adsorbate": "N2O", "adsorbate_name": "nitrous oxide", "adsorbate_formula": "N2O", "surface": "Mo(110), with half a layer of O in threefold hollows (2×1)", "series": ["Adsorption of oxidants on Mo(110), with half a layer of O in threefold hollows (2×1), changing the oxidant", "Adsorption of N2O on metals with adsorbed O, changing the metal, with its usual cover of O", "Adsorption of N2O on the metals, nitrides and oxides that meet in selective deposition, changing the surface"], "definition": "The energy of the slab with one adsorbate, less those of the relaxed clean slab and the free adsorbate, so that a negative one means binding. It has no zero-point, thermal or spin–orbit term.", "method": "Plane-wave PAW DFT, with a dipole correction and Gaussian smearing of 0.2 eV, extrapolated to none. r²SCAN+rVV10 relaxed the slabs at a cutoff of 570 eV with a Γ-centred 3×3 mesh. rev-vdW-DF2 and vdW-DF2 each relaxed the lowest structure and its references again, with no search of its own (so a looser form may be lower in it) and with the slab scaled to its own lattice, at 510 eV (570 for vdW-DF2). The free adsorbate is in a box, at Γ with 0.01 eV of smearing. The DFT code's cutoffs are the middle of a smooth edge, and its single points have its search for lower electronic states. The slab's runs have no spin.", "slab": "The slab was cut from the bulk crystal, with 4 atomic layers. The lowest 2 are held at the bulk's places. Its cell has 64 Mo and 8 O, and one adsorbate on one side, which is 0.89 per nm².", "search": "The learned potential PET-MAD with D3 and another learned potential proposed poses from 208 starts and 24 further moves. DFT took a few steps in 13 trials, and went on to relax 7. The search was for the whole molecule, and didn't look for its reactions, whose products may lie much lower. Starts were put in contact, so a barrier may lie between the gas and a structure here.", "known_errors": "This sort of face wasn't checked against measurements. On others r²SCAN+rVV10 mostly bound small adsorbates too strongly, with mean errors of 23% for atoms, radicals and CO on bare metals, 31% for other molecules there and 41% on bare conducting compounds. Against the RPA on its own structures, on Cu, Ru, Mo and TiN, r²SCAN+rVV10 bound molecules more strongly by 0.42 eV on average (44%, in 38 cases), and atoms and radicals by 0.45 eV (12%, in 17). rev-vdW-DF2 did so by 21% and 13%. In 70 random cases, two searches that were at least as thorough as this one differed by over 0.05 eV in five (by up to 1.2 eV, or about 50%), and in a sixth only one of them found a minimum with the molecule whole. So a lower structure is missed in a few per cent or more. In 25 cases, 1.3 to 2 times the area moved the energy by 0.02 eV on average (1%), and 0.19 at most. On ten metallic faces two more held layers moved CO's and O's energies by 0.06 eV on average (2%), and by 0.13 at most.", "notes": ["The pattern of O is borrowed from W(110)."], "adsorption_energy_eV": {"r²SCAN+rVV10": -1.1, "rev-vdW-DF2": -0.96, "vdW-DF2": -0.28}, "agreement": "The 3 functionals agree on the sign. They span 0.82 eV, or 75% of r²SCAN+rVV10's value.", "lower_product_from_another_start": {"about": "So in r²SCAN+rVV10 the whole adsorbate is at best metastable. The barrier to this wasn't calculated and may be high, and other products may lie lower.", "binding": "It is split into N2 (bonded to the surface's Mo) and O (bonded to the surface's Mo). Within the adsorbate 1 N–O bond opened.", "energy_from_the_same_zero_eV": {"r²SCAN+rVV10": -4.6, "rev-vdW-DF2": -4.3, "vdW-DF2": -4.3}}, "log10_of_the_desorption_rate_per_s": {"about": "Only an estimate, which takes the binding energy for the barrier. Its prefactor of 1e16 per second is assumed, and could be off by two or three powers of ten. Each 0.1 eV of error in the energy is about another, and r²SCAN+rVV10 mostly binds too strongly, so the true rate is probably higher, and may lie outside the range. A reaction may come first.", "150 °C": {"r²SCAN+rVV10": 3, "range_over_the_functionals": [3, 13]}, "300 °C": {"r²SCAN+rVV10": 6, "range_over_the_functionals": [6, 14]}}, "in_r²SCAN+rVV10": {"geometry": {"about": "A bond here is a distance within 0.4 Å of the sum of two covalent radii, or 0.3 Å with H.", "binding": "2 of its N are each bonded to 2 Mo of the surface; its O is bonded to 1 Mo of the surface.", "bonds_to_the_surface": {"adsorbate N (which had bonds to 1 N and 1 O) to surface Mo (which had 1 O among its neighbours)": {"ang": [2.05], "bond_index_ICOBI": [0.51]}, "adsorbate N (which had bonds to 1 N) to surface Mo (which had 1 O among its neighbours)": {"ang": [2.07], "bond_index_ICOBI": [0.65]}, "adsorbate N (which had bonds to 1 N) to surface Mo (which had 2 O among its neighbours)": {"ang": [2.08], "bond_index_ICOBI": [0.53]}, "adsorbate O (which had bonds to 1 N) to surface Mo (which had 2 O among its neighbours)": {"ang": [2.15], "bond_index_ICOBI": [0.42]}, "adsorbate N (which had bonds to 1 N and 1 O) to surface Mo (which had 2 O among its neighbours)": {"ang": [2.3], "bond_index_ICOBI": [0.24]}}, "height_of_its_lowest_N_over_the_outermost_O_ang": 0.34, "its_most_changed_bonds_free_and_adsorbed_ang": {"N–N": [[1.126, 1.332]], "N–O": [[1.179, 1.312]]}, "angles_free_and_adsorbed_deg": {"at its bonded N": [[180.0], [122.7]]}, "largest_move_in_the_slab_but_for_H_ang": {"O": 0.24}, "shortest_distance_to_its_periodic_images_ang": 8.78}, "parts_of_the_energy_eV": {"straining_the_slab": 0.81, "straining_the_adsorbate": 3.61, "joining_the_two_in_those_shapes": -5.52}, "rVV10's_term_within_the_whole_eV": -0.32, "bader_charges_e": {"net_on_the_adsorbate's_atoms": -1.34, "at_its_closest_bonds_before_and_after": {"surface Mo (which had 1 O among its neighbours)": [0.37, 0.63], "adsorbate N (which had bonds to 1 N)": [0.19, -0.63], "adsorbate O (which had bonds to 1 N)": [-0.36, -0.54], "adsorbate N (which had bonds to 1 N and 1 O)": [0.17, -0.17]}}, "dipole_of_the_free_adsorbate_debye": 0.12, "work_function_clean_and_covered_eV": [5.17, 5.61], "d_band_centre_of_the_clean_site_from_the_fermi_level_eV": {"Mo": -0.37}, "vibrations": {"about": "Harmonic and unscaled. The slab is fixed but for atoms bonded to the adsorbate (unless 6.5 or more times as heavy as their partner), so some modes are partly the slab's. The zero-point change is with all of it fixed. The adsorbed list has only modes with over 12% of their kinetic energy on the adsorbate. Modes against the surface are rough, and those under 100 cm⁻¹ aren't listed.", "free_per_cm": [2343, 1338, 617, 616], "adsorbed_per_cm": [1103, 1038, 719, 526, 424, 396, 307, 278, 259, 218, 195, 142], "change_of_zero_point_energy_on_adsorption_eV": 0.01}, "other_relaxed_structures": [{"binding": "1 of its N is bonded to 3 Mo of the surface; 1 of its N is bonded to 1 Mo of the surface.", "closest_bonds": ["adsorbate N (which had bonds to 1 N) to surface Mo (which had 2 O among its neighbours), 2.04 Å", "adsorbate N (which had bonds to 1 N and 1 O) to surface Mo (which had 1 O among its neighbours), 2.04 Å"], "energy_from_the_same_zero_eV": -1.05}, {"binding": "Its O is near enough to the surface's Mo for a long or partial bond.", "closest_bonds": ["adsorbate O (which had bonds to 1 N) to surface Mo (which had 1 O among its neighbours), 2.80 Å"], "energy_from_the_same_zero_eV": -0.34}], "structure": {"about": "In Å, from the slab's nearest atom, with z along the outward normal.", "cell_ang": [[10.891, 0.0, 0.0], [-3.63, 10.268, 0.0], [0.0, 0.0, 25.0]], "adsorbate": ["N -0.54 -2.35 1.63", "N -0.85 -1.06 1.54", "O -1.79 -0.51 2.27"], "nearest_atoms_of_the_slab": ["Mo 0.00 0.00 0.00", "Mo 0.81 -2.83 0.13", "Mo -1.87 -2.95 0.14", "Mo -2.63 -0.30 0.30", "O -3.38 -2.08 1.22", "O -4.16 0.65 1.21", "O 2.28 -1.89 1.20", "O -2.34 -4.62 1.21", "O 1.47 0.72 1.22", "Mo -0.89 -5.47 0.06", "Mo -0.91 -1.54 -2.13", "Mo -0.95 2.35 0.03"]}}, "as_the_other_functionals_relaxed_it": {"rev-vdW-DF2": {"lattice_longer_by_percent": 0.1, "bond_from_its_N_to_Mo_ang": 2.06}, "vdW-DF2": {"lattice_longer_by_percent": 2.7, "bond_from_its_N_to_Mo_ang": 2.1}}, "orbital_levels_from_the_vacuum_eV": {"about": "An empty level within 1.2 eV of the vacuum is left out.", "r²SCAN+rVV10": {"free_adsorbate": {"highest_filled": -8.64, "lowest_empty": -1.22}}}, "runs_below": "They are those on the slab with its adsorbate, and any that ran out of memory. The references' had like inputs, and are left out with their warnings. The first steps were stopped after six on purpose, which the DFT code can call a failure.", "run_times": ["relaxations with a learned potential, and not DFT (75 atoms): 23 s on one shared H100.", "search for poses with the learned potential PET-MAD-S 1.6.0 and D3 (75 atoms): 360 s on 16 vCPUs (Intel Xeon).", "r²SCAN+rVV10 first steps from several poses in the DFT code, 4 runs (75 atoms): 1,022 to 1,205 s each on 8 vCPUs (AMD EPYC, Intel Xeon).", "r²SCAN+rVV10 relaxation, 6 runs (75 atoms): 206 to 2,773 s each on 8 vCPUs (AMD EPYC, Intel Xeon).", "r²SCAN+rVV10 forces at displaced structures, for vibrations, in the DFT code (75 atoms): 2,820 s on 8 vCPUs (AMD EPYC).", "run in the DFT code that needed more memory, 2 runs: 453 to 991 s each on 8 vCPUs (AMD EPYC, Intel Xeon).", "r²SCAN+rVV10 single point (75 atoms): 381 s on 16 vCPUs (AMD EPYC).", "r²SCAN+rVV10 single point, 3 runs (75 atoms): 422 to 1,614 s each on 8 vCPUs (AMD EPYC, Intel Xeon).", "rev-vdW-DF2 relaxation, 2 runs (75 atoms): 280 to 807 s each on 8 vCPUs (AMD EPYC, Intel Xeon).", "rev-vdW-DF2 single point, 2 runs (75 atoms): 83 to 84 s each on 8 vCPUs (AMD EPYC).", "vdW-DF2 relaxation, 2 runs (75 atoms): 382 to 500 s each on 8 vCPUs (AMD EPYC).", "vdW-DF2 single point, 2 runs (75 atoms): 145 to 235 s each on 8 vCPUs (AMD EPYC, Intel Xeon)."]}